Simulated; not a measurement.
{"formula": "Cs3PbMn2Cl9", "space_group": "P-3m1", "property": "magnetic ground state among collinear orders", "method": {"name": "r²SCAN+U+rVV10 (U = 1.7 eV on Mn)", "program": "dft", "known_error": "On oxides and halides with a U in our tests, it told rightly whether a magnet has a net moment or is an antiferromagnet in 158 of 184, missed measured ordered moments by 0.3 μB on average, and gave an order to 10 of 11 that really have none. Its competing phases and elements may have used any of our builds. Put on one zero, their energies agreed within 0.13 meV per atom in nine of ten, but about one magnetic run in fifty ended in another state."}, "notes": ["The moments are spins alone, and a site's is that within a sphere whose radius is about 0.4 of its atom's shortest bond.", "The values with spin–orbit coupling rest on a further run, with no atom moved and the spins started along c. All the others leave it out.", "In our tests on five chlorides and bromides, the gap in r²SCAN with a U was up to 1.5 eV too narrow.", "With spin–orbit coupling a gap in r²SCAN+U+rVV10 is usually too narrow, so it needn't be nearer the real one than the gap without."], "caution": "Some of these results are doubtful; see the notes after them.", "structure": {"cell": {"a": 7.417, "c": 9.146}, "sites": [["Cs", "1a", 0, 0, 0], ["Cs", "2d", "1/3", "2/3", 0.3308], ["Pb", "1b", 0, 0, 0.5], ["Mn", "2d", "1/3", "2/3", 0.8475], ["Cl", "3e", 0.5, 0, 0], ["Cl", "6i", 0.1762, 0.8238, 0.6832]], "relaxed_in": "r²SCAN+U+rVV10 (U = 1.7 eV on Mn)", "starting_structure": "a calculated one from the Alexandria database"}, "values": {"magnetic_order": "antiferromagnetic", "kind_of_order_is_decided_in_this_method": true, "net_moment_μB_per_formula_unit": 0.0, "site_moments_μB": {"Mn": [4.46, -4.46]}, "with_spin_orbit": {"sizes_of_spin_moments_μB": {"Mn": 4.46}}, "without_it_on_the_same_k_points": {"sizes_of_spin_moments_μB": {"Mn": 4.46}}, "list_of_orders": [{"order": "the ground state's order (spins opposed in all of the Mn–Mn pairs at 5.11 Å and all at 7.66 Å)", "energy_meV_per_magnetic_atom": -15.2}, {"order": "spins opposed in all of the Mn–Mn pairs at 5.11 Å and none at 7.66 Å", "energy_meV_per_magnetic_atom": -13.7}, {"order": "spins opposed in 2/3 of the Mn–Mn pairs at 5.11 Å and 1/3 at 7.66 Å", "energy_meV_per_magnetic_atom": -10.8}, {"order": "spins opposed in 2/3 of the Mn–Mn pairs at 5.11 Å and 2/3 at 7.66 Å", "energy_meV_per_magnetic_atom": -8.9}, {"order": "parallel spins", "energy_meV_per_magnetic_atom": 0}]}, "ground_state": {"method": "r²SCAN+U+rVV10", "program": "dft", "energy_above_hull_meV_per_atom": 10}, "notes_on_the_results": {"notes": ["By their coarse meshes of k-points, the list's energies can be several meV off.", "Spins are opposed in all of the Mn–Mn pairs at 5.11 Å. The spins form alternating (001) layers, 2.8 to 6.4 Å apart. The pairs that Cl bridges at over 140° are Mn–Cl–Mn at 5.11 Å (180°), all opposed.", "This is the lowest state found from eight collinear starts. The list's distances and energies, per Mn, are from rougher runs with fewer k-points, on the structure relaxed from parallel spins. With the full k-points, and relaxed only where that promised a gain, this state lies 15.2 meV per Mn below parallel spins. Relaxing this order promised next to no gain, so its structure is the one to which the parallel start relaxed. In rougher runs, whose k-points may differ, another magnetic order lies only 1.5 meV per Mn above the one that is given, and has a gap in r²SCAN+U+rVV10 that is about 0.3 eV narrower. The list leaves out further states, from −6.5 up."]}}